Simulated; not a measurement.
{"formula": "Tb2Co3Si5", "space_group": "C2/c", "property": "altermagnetism and spin splitting", "method": {"name": "r²SCAN", "program": "our DFT code", "known_error": "Its classing of a given order agreed with a second analysis for all 137 antiferromagnets in our tests, so it is as sure as the calculated order and structure."}, "notes": ["The class leaves out the moments of the 4f electrons that are held in the core, and so holds only while those have no order of their own.", "The remaining notes are on the crystal's structure and ground state.", "Tb is calculated as trivalent, with its 4f electrons held in the core, so their moment and levels are left out. Its PAW file is pslibrary's, regenerated with an added f projector that was set by agreement with VASP.", "r²SCAN can give a metal moments that are too large, or that the real one lacks, and can choose the wrong order."], "caution": "The crystal's structure or ground state is in some doubt; see the notes after the results.", "values": {"is_altermagnet_without_4f_moments": false, "largest_spin_moment_within_a_sphere_without_4f_moments_μB": 0.65}, "structure": {"cell": {"a": 10.709, "b": 11.379, "c": 5.491, "beta": 118.74}, "sites": [["Tb", "8f", 0.2344, 0.1349, 0.2363], ["Co", "4e", 0, 0.5045, 0.25], ["Co", "8f", 0.0994, 0.1375, 0.6276], ["Si", "4e", 0, 0.0118, 0.25], ["Si", "4e", 0, 0.2676, 0.25], ["Si", "4e", 0, 0.7162, 0.25], ["Si", "8f", 0.1606, 0.4, 0.1632]], "relaxed_in": "r²SCAN", "starting_structure": "a calculated one from the Materials Project"}, "ground_state": {"method": "r²SCAN", "program": "our DFT code", "energy_above_hull_meV_per_atom": 0, "magnetic_order_without_4f_moments": "antiferromagnetic", "kind_of_order_is_decided_in_this_method": false}, "notes_on_the_results": {"notes": ["In the calculated order, spins are parallel out to 5.49 Å, and opposed in all of the Co1–Co1 pairs at 7.30 Å and in all at 7.46 Å. An element's sites are numbered as they come in the structure. The real crystal's pattern can be another.", "It isn't an altermagnet, since a translation takes one spin's atoms to the other's, which makes the two spins' bands the same at every k-point. None of the orders that were searched is one.", "The remaining notes are on the crystal's structure and ground state.", "The magnetic order is undecided, since the lowest states are too close to rank with confidence."]}}